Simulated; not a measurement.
{"formula": "Sr2YbReO6", "space_group": "Fm-3m", "property": "surface energy and work function", "of": {"face": "(1 1 1)", "termination": "half a plane of Yb, with SrO3 at 1.24 Å beneath it as cut"}, "method": {"name": "r²SCAN on a slab", "program": "dft", "known_error": "In our r²SCAN tests on four faces of Fe and Ni, work functions were 0.25 to 1.0 eV too low, and Fe's mean surface energy matched measurement; other magnets' are untested."}, "notes": ["The slab was started in the crystal's magnetic order, and no other was tried at the face.", "Its f electrons can settle in other orbitals than the crystal's, which isn't checked directly. In our tests that moved a metal's surface energy by about 0.1 J/m², and made an oxide's far too high.", "The surface stress is rough: in our test on one face of a metal, it went from 0.8 to 1.9 N/m with the mesh and the thickness.", "The moments are sizes, for each element's outermost atoms, however deep those lie. Each is within a sphere whose radius is about 0.4 of its atom's shortest bond, so a change in that bond at the face changes the value by that alone.", "The cut leaves half of one plane on each side, and a face that ends in a whole plane can have very different values.", "The cut breaks 20.5 Sr–O (2.90 to 2.91 Å) and 10.3 Yb–O (2.17 to 2.18 Å) bonds per nm², for the two new faces together.", "The slab is bare and stoichiometric. A learned potential (PET-OMat) chose its cut and starting positions, from which r²SCAN relaxed it, with its middle held. A reconstruction may have been missed, and no other thickness was tried.", "The values leave out spin–orbit coupling.", "The remaining notes are on the crystal's structure and ground state.", "A real form can lie above another if it is made at high pressure or temperature. DFT can also misrank two forms, as r²SCAN puts rutile above anatase, and hcp Co above bcc.", "r²SCAN binds trivalent Yb too weakly, by about 0.6 eV for each Yb atom beyond its usual error, and divalent YbCl₂ by 0.4, in our tests against measurement. It also puts Yb's filled 4f levels too high, which narrows the gap of a compound of divalent Yb or closes it.", "r²SCAN can give a metal moments that are too large, or that the real one lacks, and can choose the wrong order."], "caution": "Some of these results are doubtful; see the notes after them.", "structure": {"cell": {"a": 8.214}, "sites": [["Sr", "8c", 0.25, 0.25, 0.25], ["Yb", "4a", 0, 0, 0], ["Re", "4b", 0.5, 0.5, 0.5], ["O", "24e", 0.2645, 0, 0]], "relaxed_in": "r²SCAN", "starting_structure": "a calculated one from the Materials Project", "slab": {"atoms": 60, "thickness_A": 14.2, "surface_cell": {"a": 5.81, "b": 10.05, "gamma": 90.1}}}, "values": {"surface_energy_J_per_m2": null, "work_function_eV": 2.33, "tensile_surface_stress_averaged_over_directions_N_per_m": 1.5, "outer_atoms_move_out_from_slab_middle_A": {"Yb": -0.2}, "moment_within_spheres_of_topmost_atoms_μB": {"Yb": 0.29, "Re": 0.51}, "their_moment_within_spheres_in_the_crystal_μB": {"Yb": 0.65, "Re": 0.76}}, "ground_state": {"method": "r²SCAN", "program": "dft", "energy_above_hull_meV_per_atom": 42, "magnetic_order": "ferrimagnetic", "kind_of_order_is_decided_in_this_method": false}, "notes_on_the_results": {"notes": ["Relaxed in a learned potential, the crystal would itself distort in this face's cell. That may have lowered the surface energy by up to 0.13 J/m², so it isn't given as a value. The slab's free planes may have distorted too, so its other values are less sure.", "Another cut of this face gives 1.25 J/m², as the mean of its two sides.", "The remaining notes are on the crystal's structure and ground state.", "The crystal lies 42 meV per atom above another structure of this formula, one built by analogy with a form of Sr₂CaReO₆, in space group P2_1/c.", "The magnetic order is undecided, since the lowest states are too close to rank with confidence.", "A distortion to a lower symmetry strains the crystal by up to 0.2%, which is averaged out in the structure that is given.", "With an open 4f shell on Yb, the crystal may really have a gap: in our tests r²SCAN left none in NaYbS₂, to which HSE06 gave 2.2 eV.", "The ground state leaves out spin–orbit coupling, which is strong on Re, and can change or remove the moments, and with them the order and any gap."]}, "run_times": {"this_property": ["The learned potential PET-OMat, first guess at the structure, which DFT may not use (10 atoms): 12 s on 4 vCPUs (AMD EPYC).", "The learned potential PET-OMat, screening and relaxations of candidate slabs, 4 runs (at most 96 atoms): from 88 s (1 face) to 7.3 min (7 faces) on 16 vCPUs (AMD EPYC), summing to 16 min.", "r²SCAN relaxation in a fixed cell, 6 runs (spin-polarised, cell with vacuum): from 2.0 min (30 atoms, 49 k-points, 10 steps) to 13 min (50 atoms, 28 k-points, 11 steps) on 16 vCPUs, summing to 48 min.", "r²SCAN single point, 10 runs (spin-polarised): from 67 s (10 atoms, 1,400 k-points) to 5.9 min (60 atoms, 60 k-points, cell with vacuum) on 16 vCPUs, summing to 32 min.", "Together these used 25 vCPU-hours.", "These runs were for 6 cuts of its faces together."]}}